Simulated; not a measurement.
{"formula": "Y3Mg7Ru", "space_group": "P6_3/mmc", "property": "Bader charges", "method": {"name": "r²SCAN, with Bader's analysis of the density", "program": "our DFT code", "known_error": "In our tests on over 100 crystals, our DFT code's and VASP's mean charges of an element differed by 0.01 e in the median, and by about 0.3 e at most, in perchlorates, where our DFT code's match a calculation with all the electrons."}, "notes": ["Sites are numbered by element in the order of the structure's list, and are given only where an element's atoms differ by 0.05 e or more.", "A Bader charge is not an oxidation state: in a salt it's usually smaller, and in an alloy it also counts how the atoms share the space.", "Our own script averages the atoms' charges, and gives any maximum of the density on a bond between two like atoms of a non-metal or metalloid to those atoms.", "Electrons between the atoms, as in an electride, count as an atom's unless the density has a maximum there."], "values": {"mean_charges_e": {"Y": 1.36, "Mg": -0.26, "Ru": -2.27}, "charges_of_unlike_sites_e": {"Mg1": 0.29, "Mg2": 0.44, "Mg3": -1.14}, "mean_basin_volumes_Å3": {"Y": 20.0, "Mg": 25.8, "Ru": 32.2}}, "structure": {"cell": {"a": 10.2, "c": 6.056}, "sites": [["Y", "6h", 0.1294, 0.2588, 0.25], ["Mg", "2c", "1/3", "2/3", 0.25], ["Mg", "6g", 0.5, 0, 0], ["Mg", "6h", 0.7736, 0.5472, 0.25], ["Ru", "2a", 0, 0, 0]], "relaxed_in": "r²SCAN", "starting_structure": "a calculated one from the Materials Cloud three-dimensional crystals database, as copied in the data set Massive Atomic Diversity"}, "ground_state": {"method": "r²SCAN", "program": "our DFT code", "energy_above_hull_meV_per_atom": 0, "magnetic_order": "none"}, "run_times": {"this_property": ["Our DFT code, r²SCAN single point with Bader charges (22 atoms, 200 k-points): 23 s on 16 vCPUs (AMD EPYC)."]}}